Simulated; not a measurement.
{"stack_from_the_bottom_up": "Rh(111) | about 12 F atoms per nm² | Rh(111)", "subject": "The electrical resistance and the adhesion of a join that holds foreign atoms, such as an etch, a precursor or the air leaves, as at the floor of a via in a chip's wiring.", "series": ["Conductors on both sides of about 12 F atoms per nm² (what changes is the conductor)", "F between two crystals of Rh(111) (what changes is its amount)", "About 12 foreign atoms per nm² between two crystals of Rh(111) (what changes is their element)"], "method": {"structure": "Plane-wave PAW r²SCAN in our DFT code, at 0 K, with a smooth cutoff centred on 570 eV and no spin–orbit coupling. The slab has 100 atoms and 56 Å², with vacuum beyond it and a dipole correction. Its crystals share one plane lattice, at which each bulk was relaxed along the normal. Each lead's outer planes keep that bulk's spacing, and the upper ones move as one block. The rest was relaxed with 16 k-points in the plane and 0.2 eV of Gaussian smearing, without spin.", "search": "The learned potentials PET-MAD-XS and PET-MAD proposed forms, in 1,035 relaxations and short anneals. Those varied each crystal's translation and twin, the foreign atoms' places, and the number of each lead's atoms at its face (by whole formula units), which come from or go to its bulk. 2 of 4 independent searches ended within 0.01 J/m² of PET-MAD's lowest. r²SCAN relaxed 12 forms, and the lowest that kept both leads' crystals whole is given. The faces, their orientation and the repeat were chosen, and the foreign atoms were kept at the join and from forming a gas's molecules, so their loss wasn't tried.", "resistance": "Landauer transmission at zero bias between two semi-infinite perfect crystals, from plane-wave PAW DFT in our DFT code, in r²SCAN, PBEsol and LAK (the meta-GGA of Lebeda, Aschebrock and Kümmel), all on one structure. The junction's potential comes from a slab of 190 atoms, with about 15 Å or more of each crystal, k-points that span 38 Å or more, a Gaussian smearing of 0.1 eV and no search for lower electronic states. Each crystal's potential comes from a bulk run of its own. The plane waves fade out smoothly around 570 eV in r²SCAN, 510 eV in PBEsol and 570 eV in LAK. The conductance per area, G, is averaged over the electrons' energies at 300 K, with the atoms at rest, and is summed over 100 inequivalent k-points in r²SCAN, on a fixed mesh of 14×14. With G₁ and G₂ the perfect crystals' ballistic conductances, the specific resistance is 1/G − (1/G₁ + 1/G₂)/2, a formula that takes the arriving electrons' directions to be randomised. 1 fΩ m² is 10⁻¹⁵ Ω m².", "adhesion": "The work of separation is the least that was found for a cut at the join, with the foreign atoms free to take any place on either face, so a fast crack may need more. The leads' atoms only relax after each such move, though that can rebuild a face. None comes from or goes to the bulk on parting, so the faces keep any vacancies of the join. The potentials relaxed 691 partings, and r²SCAN their best 6. Those came from two independent searches, whose works agreed within 0.01 J/m². They tried other places for the foreign atoms only in cuts that ran among them or within about a plane of the nearest, though then from any depth, and only relaxed the other cuts. Each half keeps the stack's plane lattice, and was shaken and relaxed by r²SCAN, with no other search for reconstructions. The energies are single points with 28 k-points and 0.15 eV of smearing, extrapolated to none, each with a search for lower electronic states, which tries other magnetic orders in r²SCAN only. PBEsol and RPBE use r²SCAN's structures, scaled evenly to their own mean volume of the two leads."}, "checks_and_errors": {"resistance": "This method missed its lab check. On sharp joins of 27 pairs of elemental metals, the main method differed from the resistances measured in cold, mostly sputtered multilayers by a factor of 1.8 on average, with 16 too high, and several off by over threefold. A magnet counted by a quarter of the sum of its two spins' resistances. Without the 4 pairs that mix most in those samples the mean factor was 1.6. Where two pairs' measurements differ by over 75%, it ordered them rightly 83% of the time. Through a layer of h-BN it was many orders of magnitude under the one measurement, whose transferred sheet may not have been in clean contact. We found no usable measurement for a conducting liner, a residue or a compound's join. As a second code, SIESTA with TBtrans repeated 88 of our smaller junctions in PBEsol, on the same structures and by the same formula. Of those, 53 had a liner or residue, and 81 were drawn at random. It gave no result on 2 more. It hadn't finished 2 more. Our DFT code's whole resistance differed from SIESTA's by a median 1.9%, and by at most 17%.", "adhesion": "Works of adhesion missed our lab check, on 12 similar pairs, nearly all with Cu. Clean cells at 0 K differed from the measurements, most of which were made hot, by 99% of their size on average (10 too high).", "our_tests_of_these_stacks": "In 12 stacks, longer leads with refined k-points moved the resistance by under 4%, but by 9% through graphene. In eight, denser k-points moved the work by under 1%. The structure is far less sure. Nearly tied forms have differed twofold in resistance. In ten such joins a repeat of 1.6 to 2 times the area, with nearly the same amount, changed the resistance by a median 11% and by up to 33%. It changed the work by a median 11% and by up to 43%, except that the weakest join's doubled. Those changes include any misses of the searches. In 12 drawn at random, a search of twice the effort from another seed ended over 0.01 J/m² lower twice and higher twice, by up to 0.09 J/m² (about 4% of a typical work). ", "limits": "A join with foreign atoms is in the lowest form that was found with the conductors' faces free to rearrange, and not as a process would leave it. Leads of one conductor are aligned or twinned, so their clean join has no ordinary grain boundary and little or no resistance, whereas two conductors' has its own. The repeat is too small for wide islands. Semilocal functionals can make an oxide or a halide conduct too well."}, "layers_in_r²SCAN": {"lower Rh": {"crystal": "fcc", "surface_cells": 9, "principal_strains_in_the_plane_percent": [0.0, 0.0], "strain_along_the_normal_percent": 0.0}, "F": {"atoms": {"F": 7}, "atoms_per_nm2": 12.4, "range_of_their_heights_A": 1.22}, "upper Rh": {"crystal": "fcc", "surface_cells": 9, "principal_strains_in_the_plane_percent": [0.0, 0.0], "strain_along_the_normal_percent": 0.0, "least_angle_between_its_closest_rows_and_those_of_the_crystal_below_deg": 0, "orientation": "the lower lead's, turned by 180° about the normal"}, "the_conductor's_atoms_at_the_join_beyond_two_perfect_faces": 3}, "resistance": {"by_method": {"r²SCAN": {"specific_resistance_fOhm_m2": 1.04, "conductance_per_fOhm_m2": 0.6682, "perfect_crystal's_ballistic_conductance_per_fOhm_m2": 2.17, "percent_of_channels_reflected": 69.2, "change_in_the_resistance_on_every_other_k_point_percent": 1.7}, "PBEsol": {"specific_resistance_fOhm_m2": 0.924, "conductance_per_fOhm_m2": 0.7216, "perfect_crystal's_ballistic_conductance_per_fOhm_m2": 2.17, "percent_of_channels_reflected": 66.7, "change_in_the_resistance_on_every_other_k_point_percent": 2.7}, "LAK": {"specific_resistance_fOhm_m2": 1.09, "conductance_per_fOhm_m2": 0.6489, "perfect_crystal's_ballistic_conductance_per_fOhm_m2": 2.22, "percent_of_channels_reflected": 70.7, "change_in_the_resistance_on_every_other_k_point_percent": 1.1}}, "range_across_methods_as_percent_of_their_mean": 16.3, "what_it_adds_to_a_via_of_10_by_10_nm_in_r²SCAN_ohm": 10.4}, "adhesion": {"the weakest cut": {"work_of_separation_J_m2": {"r²SCAN": 1.45, "PBEsol": 1.41, "RPBE": 0.7}, "F_atoms_on_each_half": {"lower": 0, "upper": 7}, "outer_layers_of_each_relaxed_half_ending_at_its_face": {"lower": "9 Rh / 9 Rh", "upper": "9 Rh / 6 F + 3 Rh / 1 F"}, "work_functions_of_the_parted_faces_in_r²SCAN_eV": {"lower half": 5.14, "upper half": 6.56}}}, "other_low_forms": [{"r²SCAN_energy_over_the_given_form_J_m2": 0.016, "the_conductor's_atoms_at_the_join_beyond_two_perfect_faces": 1, "r²SCAN_specific_resistance_fOhm_m2": 1.21}, {"r²SCAN_energy_over_the_given_form_J_m2": 0.022, "the_conductor's_atoms_at_the_join_beyond_two_perfect_faces": 2, "r²SCAN_specific_resistance_fOhm_m2": 1.11}], "with_copper_for_comparison": {"Cu(111) | about 12 F atoms per nm² | Cu(111)": {"specific_resistance_fOhm_m2": {"r²SCAN": 7.28, "PBEsol": 5.75, "LAK": 8.0}, "work_of_separation_J_m2": {"r²SCAN": 0.87, "PBEsol": 0.69, "RPBE": 0.22}}}, "bonds_and_charges_in_r²SCAN": {"F": {"its_atoms": {"F": {"atoms": 7, "mean_bader_charge_e": -0.62, "mean_hirshfeld_moment_muB": 0.0}}, "their_neighbours": {"F-F": {"shortest_A": 2.28}, "F-Rh": {"shortest_A": 1.98, "within_2.39_A": {"for_each_atom": 2.6, "mean_A": 2.13}}}, "the_leads'_atoms_within_its_range_of_heights": {"Rh": {"atoms": 3, "mean_bader_charge_e": 0.53, "mean_hirshfeld_moment_muB": 0.0}}, "the_leads'_atoms_that_it_touches_beyond_that_range": {"Rh": {"atoms": 12, "mean_bader_charge_e": 0.21, "mean_hirshfeld_moment_muB": -0.01}}}, "the leads' deeper relaxed planes": {"lower Rh": {"Rh": {"atoms": 18, "mean_bader_charge_e": 0.01, "mean_hirshfeld_moment_muB": -0.04}}, "upper Rh": {"Rh": {"atoms": 18, "mean_bader_charge_e": 0.01, "mean_hirshfeld_moment_muB": 0.04}}}, "net_bader_charge_e_per_nm2": {"F": -7.7}}, "notes": ["From the bottom up, the repeat's layers of atoms around the F are 9 Rh / 9 Rh / 6 F + 3 Rh / 1 F / 9 Rh / 9 Rh, with 2.2, 2.2, 1.0, 1.3 and 2.2 Å between their mean heights. The plane there that the fewest bonds between the leads' atoms cross has 22% as many as in the lower crystal, counting a bond as fading from 2.77 to 3.09 Å.", "r²SCAN found moments of up to 0.4 μB in the stack, 0.4 μB in the lower half and 0.3 μB in the upper half, counting the slab's far faces. The other methods' single points lost them, so those moments may be an artefact of r²SCAN."], "structure": {"about": "The relaxed slab. Its first 18 atoms and its next 18 are perfect crystal, which the lower and the upper lead continue.", "cell_A": [[8.0627, 0.0, 0.0], [-4.0313, 6.9825, 0.0], [0.0, 0.0, 35.0]], "atoms_A": [["Rh", 2.688, 3.103, 8.694], ["Rh", 1.344, 5.431, 8.694], ["Rh", 4.031, 0.776, 8.694], ["Rh", 5.375, 3.103, 8.694], ["Rh", 4.031, 5.431, 8.694], ["Rh", 6.719, 0.776, 8.694], ["Rh", 0.0, 3.103, 8.694], ["Rh", -1.344, 5.431, 8.694], ["Rh", 1.344, 0.776, 8.694], ["Rh", 1.344, 3.879, 6.5], ["Rh", 0.0, 6.207, 6.5], ["Rh", 2.688, 1.552, 6.5], ["Rh", 4.031, 3.879, 6.5], ["Rh", 2.688, 6.207, 6.5], ["Rh", 5.375, 1.552, 6.5], ["Rh", -1.344, 3.879, 6.5], ["Rh", -2.688, 6.207, 6.5], ["Rh", 0.0, 1.552, 6.5], ["Rh", 6.719, 0.667, 26.33], ["Rh", 4.031, 5.322, 26.33], ["Rh", 5.375, 2.995, 26.33], ["Rh", 4.031, 0.667, 26.33], ["Rh", 1.344, 5.322, 26.33], ["Rh", 2.687, 2.995, 26.33], ["Rh", 1.344, 0.667, 26.33], ["Rh", -1.344, 5.322, 26.33], ["Rh", 0.0, 2.995, 26.33], ["Rh", 5.375, 1.443, 28.525], ["Rh", 2.687, 6.098, 28.525], ["Rh", 4.031, 3.771, 28.525], ["Rh", 2.687, 1.443, 28.525], ["Rh", 0.0, 6.098, 28.525], ["Rh", 1.344, 3.771, 28.525], ["Rh", 0.0, 1.443, 28.525], ["Rh", -2.688, 6.098, 28.525], ["Rh", -1.344, 3.771, 28.525], ["Rh", 6.719, 0.76, 15.255], ["Rh", 5.371, 3.096, 15.211], ["Rh", 4.032, 5.438, 15.257], ["Rh", 1.339, 0.769, 15.224], ["Rh", 0.004, 3.096, 15.211], ["Rh", -1.344, 5.412, 15.221], ["Rh", 4.036, 0.769, 15.224], ["Rh", 2.688, 3.115, 15.231], ["Rh", 1.343, 5.438, 15.257], ["Rh", 5.379, 1.551, 13.066], ["Rh", 4.03, 3.892, 13.05], ["Rh", 2.688, 6.207, 13.098], ["Rh", -0.004, 1.551, 13.066], ["Rh", -1.344, 3.884, 13.037], ["Rh", -2.684, 6.213, 13.107], ["Rh", 2.688, 1.557, 13.069], ["Rh", 1.345, 3.892, 13.05], ["Rh", -0.004, 6.213, 13.107], ["Rh", 4.032, 2.329, 10.877], ["Rh", 2.688, 4.665, 10.861], ["Rh", 5.378, 0.0, 10.877], ["Rh", -1.344, 2.328, 10.874], ["Rh", -2.689, 4.659, 10.857], ["Rh", -0.003, 0.0, 10.877], ["Rh", 1.343, 2.329, 10.877], ["Rh", 0.001, 4.659, 10.857], ["Rh", 2.688, -0.004, 10.885], ["Rh", -1.344, 5.238, 19.854], ["Rh", 0.001, 2.992, 19.762], ["Rh", 1.293, 0.697, 19.834], ["Rh", 4.028, 5.331, 19.77], ["Rh", 5.374, 2.992, 19.762], ["Rh", 6.719, 0.65, 19.769], ["Rh", 1.347, 5.331, 19.77], ["Rh", 2.688, 2.998, 19.741], ["Rh", 4.082, 0.697, 19.834], ["Rh", -2.691, 6.096, 21.967], ["Rh", -1.344, 3.769, 21.959], ["Rh", 0.002, 1.445, 21.941], ["Rh", 2.688, 6.093, 21.923], ["Rh", 4.025, 3.78, 21.95], ["Rh", 5.373, 1.445, 21.941], ["Rh", 0.004, 6.096, 21.967], ["Rh", 1.35, 3.78, 21.95], ["Rh", 2.688, 1.457, 21.974], ["Rh", 4.027, 6.876, 24.144], ["Rh", 5.376, 4.545, 24.154], ["Rh", 6.719, 2.213, 24.185], ["Rh", 1.348, 6.876, 24.144], ["Rh", 2.687, 4.551, 24.156], ["Rh", 4.036, 2.22, 24.143], ["Rh", -1.344, 6.874, 24.159], ["Rh", -0.001, 4.545, 24.154], ["Rh", 1.339, 2.22, 24.143], ["F", 6.719, 0.861, 17.563], ["F", 1.235, 1.185, 17.269], ["F", -1.344, 6.79, 18.462], ["F", 4.048, 5.207, 17.541], ["Rh", 4.054, 3.169, 17.47], ["F", 4.14, 1.185, 17.27], ["Rh", 1.321, 3.169, 17.47], ["F", -1.344, 4.866, 17.239], ["F", 1.327, 5.208, 17.541], ["Rh", -1.344, 2.9, 17.459]]}, "run_times": ["r²SCAN relaxation of a bulk crystal, in our DFT code (1 atoms): 7 s on 8 vCPUs (AMD EPYC).", "r²SCAN relaxation of the bulk crystals on their common plane lattice, in our DFT code (1 atoms): 12 s on 16 vCPUs (AMD EPYC).", "search for the stack's forms with the learned potentials PET-MAD-XS and PET-MAD, 4 runs (99 to 100 atoms): 1,170 to 2,599 s each on 16 vCPUs (AMD EPYC, Intel Xeon).", "r²SCAN relaxation of the stack, in our DFT code, 12 runs (97 to 100 atoms): 22 to 34 s each on one H200.", "r²SCAN single point of a strained bulk crystal, in our DFT code (1 atoms): 9 s on 16 vCPUs (Intel Xeon).", "r²SCAN single point, in our DFT code, 5 runs (45 to 100 atoms): 58 to 187 s each on one H200.", "search for the weakest cut with the learned potentials PET-MAD-XS and PET-MAD, 2 runs (100 atoms): 238 to 262 s each on 16 vCPUs (AMD EPYC).", "r²SCAN relaxation of one of the parted halves, in our DFT code, 12 runs (45 to 55 atoms): 9 to 17 s each on one H200.", "PBEsol relaxation of a bulk crystal, in our DFT code (1 atoms): 8 s on 16 vCPUs (AMD EPYC).", "PBEsol single point, in our DFT code, 3 runs (45 to 100 atoms): 14 to 33 s each on one H200.", "RPBE relaxation of a bulk crystal, in our DFT code (1 atoms): 7 s on 16 vCPUs (AMD EPYC).", "RPBE single point, in our DFT code, 3 runs (45 to 100 atoms): 19 to 39 s each on one H200.", "r²SCAN transmission in our DFT code, 3 runs (188 to 190 atoms): 103 to 112 s each on one H200.", "PBEsol transmission in our DFT code (190 atoms): 87 s on one H200.", "LAK transmission in our DFT code (190 atoms): 112 s on one H200."]}